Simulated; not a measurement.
{"formula": "AuSbSe3", "space_group": "C2/m", "property": "electric field gradients and quadrupole couplings", "method": {"name": "r²SCAN+rVV10", "program": "dft", "known_error": "These runs use's own PAW data, which differ from the ground state's."}, "notes": ["The gradients are for atoms at rest. Vzz is the tensor's principal value of largest size. A coupling is the size of eQVzz/h, for the isotope's tabulated quadrupole moment Q (Stone, IAEA, INDC(NDS)-0833, 2021). A site's number counts its element's sites in the structure's order.", "Spin–orbit coupling is left out, which can move the gradients at and beside Au and Sb. In our tests it moved some heavy elements' by next to nothing, and Bi's in Bi₂Se₃ by over half.", "The remaining notes are on the crystal's structure and ground state.", "Without spin–orbit coupling, a narrow gap in r²SCAN+rVV10 of a compound of Sb, Te, Hg or Tl can be too wide as well as too narrow."], "structure": {"cell": {"a": 7.119, "b": 11.38, "c": 7.518, "beta": 117.78}, "sites": [["Au", "4g", 0, 0.1718, 0], ["Sb", "4h", 0, 0.1772, 0.5], ["Se", "4i", 0.0276, 0, 0.2177], ["Se", "8j", 0.0446, 0.3273, 0.2581]], "relaxed_in": "r²SCAN+rVV10", "starting_structure": "a calculated one from the Open Quantum Materials Database"}, "values": {"sites": {"Au": {"Vzz_1e21_V_per_m2": 15.1, "asymmetry": 0.33, "Vzz_axis": "at 87° to its shortest bond (to Se)", "isotope": "197Au", "quadrupole_coupling_size_MHz": 200, "highest_NQR_line_MHz": 102}, "Sb": {"Vzz_1e21_V_per_m2": -13.4, "asymmetry": 0.63, "isotope": "121Sb", "quadrupole_coupling_size_MHz": 176, "highest_NQR_line_MHz": 49.6}, "Se1": {"Vzz_1e21_V_per_m2": -49.9, "asymmetry": 0.04}, "Se2": {"Vzz_1e21_V_per_m2": -16.7, "asymmetry": 0.67}}}, "ground_state": {"method": "r²SCAN+rVV10", "program": "dft", "energy_above_hull_meV_per_atom": 58, "magnetic_order": "none"}, "notes_on_the_results": {"notes": ["By Löwdin's projections in the DFT code, Au's d orbitals hold 9.51 electrons, and dxy + dx²−y² − (dxz + dyz)/2 − dz² is −0.34, with z along the axis of Vzz. These counts move charge from anions to cations, so they compare only between sites with like neighbours, and to about 0.03 electron. A positive imbalance makes Vzz more positive, but uneven p orbitals, which aren't counted, often outweigh it.", "The gradient at Au is less sure than the known error says. Those of linear gold(I) were 11 to 38% too small, and those of square-planar gold(III) up to 1.9 mm/s off, most of all where the measured one is near zero."]}, "run_times": {"this_property": ["r²SCAN+rVV10 single point with electric field gradients (10 atoms, 160 k-points): 44 s on 4 vCPUs (Intel Xeon).", "r²SCAN+rVV10 single point (10 atoms, 160 k-points): 17 s on 16 vCPUs (AMD EPYC).", "Together these used 7.5 vCPU-minutes."]}}